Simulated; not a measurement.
{"formula": "CeCuSe2", "space_group": "P2_1/c", "property": "a calculation that gave no result", "of": {"calculation": "a fit to the energies of spin orders", "settings": {"transition": "Curie"}}, "method": {"name": "a fit to the energies of spin orders, for the crystal as relaxed in r²SCAN", "program": "The DFT code for the ground state"}, "notes": ["The remaining notes are on the crystal's structure and ground state.", "r²SCAN leaves the 4f electron of trivalent Ce at the Fermi level, which can make an insulator a metal. A partly filled 4f shell has several states in r²SCAN, and a calculation can end in one that is up to 0.1 eV per atom above the lowest.", "Beside the open 4f shell of trivalent Ce, Eu or Yb, the gap in r²SCAN usually opens at the 4f levels, and was 4 to 8 times too narrow in our tests on five oxides.", "r²SCAN can choose the wrong magnetic order, or give one to a crystal that really has none."], "caution": "The crystal's structure or ground state is in some doubt; see the notes after the results.", "structure": {"cell": {"a": 6.808, "b": 7.519, "c": 7.197, "beta": 97.25}, "sites": [["Ce", "4e", 0.1922, 0.0497, 0.3025], ["Cu", "4e", 0.4306, 0.6574, 0.4531], ["Se", "4e", 0.0883, 0.7244, 0.4979], ["Se", "4e", 0.4082, 0.1144, 0.721]], "relaxed_in": "r²SCAN", "starting_structure": "a measured one from the Crystallography Open Database"}, "ground_state": {"method": "r²SCAN", "program": "dft", "energy_above_hull_meV_per_atom": 0, "magnetic_order": "ferromagnetic", "kind_of_order_is_decided_in_this_method": false}, "notes_on_the_results": {"notes": ["The calculation in r²SCAN gave no ordering temperature. The couplings were to be fitted to the energies of collinear orders. 14 runs were made, in cells of up to 32 atoms, of which 1 is left out, for moments that changed their sizes or directions. The k-meshes have 30 to 60 points. That leaves too few to fix the couplings, so there are no values. Spins that turn over or change size with their order don't follow a Heisenberg model.", "The remaining notes are on the crystal's structure and ground state.", "The magnetic order is undecided, since the lowest states are too close to rank with confidence.", "The gap depends on the order: in r²SCAN and on the same k-points, another state, with opposed spins and no net moment, has a gap that is 0.12 eV wider."]}, "run_times": {"this_calculation": ["r²SCAN single point, 12 runs (spin-polarised): from 3.0 min (16 atoms, 60 k-points) to 30 min (32 atoms, 30 k-points) on 16 vCPUs (AMD EPYC), summing to 2.7 h.", "r²SCAN single point, 2 runs (32 atoms, spin-polarised): 20 min (36 k-points) and 55 min (30 k-points) on 32 vCPUs.", "r²SCAN single point, with its SCF unconverged, 2 runs (32 atoms, spin-polarised): 7.4 min (30 k-points) and 8.5 min (36 k-points) on 16 vCPUs (AMD EPYC).", "Together these used 87 vCPU-hours."]}}